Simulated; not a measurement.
{"formula": "MnSc2VO6", "space_group": "P1", "property": "electronic permittivity and Born charges", "method": {"name": "HSE06 perturbation theory, with the ions held, on the structure from r²SCAN+U (U = 1.7 eV on Mn and 1 eV on V), in its magnetic order", "program": "dft", "known_error": "In our tests of HSE06 on 15 magnetic insulators, beside four in which it gave no value or didn't finish, the electronic permittivity was typically 6% from the measured one, and no crystal's mean error was much over 10%, except in two compounds of Eu, whose values were 20 and 51% too high."}, "notes": ["The indices and the reflectance, at normal incidence, hold well below the gap and above the vibrations, and the polarisability is by Clausius and Mossotti's relation. A single permittivity is a mean over directions, and the single index and the reflectance follow from the mean electronic permittivity. The principal indices are listed lowest first, and the birefringence is their spread.", "Tensors have x along a and y in the plane of a and b, and a Born tensor is that of the atom at its site's listed position, with a row for each direction of the field. An element's sites are numbered in the structure's order.", "The structure's stability wasn't tested in HSE06.", "The remaining notes are on the crystal's structure and ground state.", "In our tests on oxides, the gap in r²SCAN with a U missed measured ones by 0.5 eV on average, and was about as often too wide as too narrow.", "r²SCAN+U can choose the wrong magnetic order, or give one to a crystal that really has none."], "caution": "Some of these results are doubtful; see the notes after them.", "structure": {"cell": {"a": 5.204, "b": 5.241, "c": 5.567, "alpha": 61.95, "beta": 62.65, "gamma": 60.47}, "sites": [["Mn", "1a", 0, 0, 0], ["Sc", "1a", 0.2139, 0.2097, 0.3533], ["Sc", "1a", 0.7119, 0.7239, 0.8461], ["V", "1a", 0.5074, 0.5161, 0.4639], ["O", "1a", 0.1297, 0.788, 0.6538], ["O", "1a", 0.3194, 0.6021, 0.1805], ["O", "1a", 0.4046, 0.1402, 0.659], ["O", "1a", 0.5982, 0.9034, 0.1695], ["O", "1a", 0.7659, 0.4277, 0.6476], ["O", "1a", 0.8923, 0.3235, 0.1731]], "relaxed_in": "r²SCAN+U (U = 1.7 eV on Mn and 1 eV on V)", "starting_structure": "a calculated one from the Alexandria database"}, "values": {"electronic_permittivity": 4.9, "refractive_index": 2.21, "principal_refractive_indices": [2.149, 2.189, 2.3], "birefringence": 0.151, "reflectance_below_the_gap": 0.143, "electronic_polarisability_Å3_per_formula_unit": 15.0, "electronic_permittivity_tensor": [[5.11, -0.15, 0.25], [-0.15, 4.83, -0.03], [0.25, -0.03, 4.76]], "born_charges_e": [{"site": "Mn", "mean": 2.48, "tensor": [[2.58, -0.21, -0.01], [0.21, 2.49, 0.02], [-0.04, 0.03, 2.38]]}, {"site": "Sc1", "mean": 3.82, "tensor": [[4.35, 0.09, -0.01], [-0.1, 4.25, -0.03], [0.21, -0.05, 2.86]]}, {"site": "Sc2", "mean": 4.07, "tensor": [[3.93, 0.2, 0.1], [-0.39, 3.74, -0.05], [-0.06, 0, 4.53]]}, {"site": "V", "mean": 4.94, "tensor": [[5.62, -0.08, 0.53], [-0.17, 4.61, -0.01], [0.57, -0.02, 4.59]]}, {"site": "O1", "mean": -2.58, "tensor": [[-2.55, 0.34, 0.78], [0.48, -2.87, -0.64], [0.97, -0.62, -2.33]]}, {"site": "O2", "mean": -2.6, "tensor": [[-3.12, -0.33, -0.37], [-0.33, -2.09, 0.41], [-0.43, 0.45, -2.58]]}, {"site": "O3", "mean": -2.54, "tensor": [[-2.63, -0.43, 0.04], [-0.34, -2.71, 0.91], [-0.09, 1.02, -2.29]]}, {"site": "O4", "mean": -2.45, "tensor": [[-2.02, -0.16, 0.47], [-0.19, -2.81, -0.1], [0.54, -0.07, -2.51]]}, {"site": "O5", "mean": -2.66, "tensor": [[-3.62, 0.05, -1.17], [0.33, -2.1, -0.17], [-1.26, -0.37, -2.25]]}, {"site": "O6", "mean": -2.48, "tensor": [[-2.55, 0.54, -0.36], [0.49, -2.5, -0.34], [-0.4, -0.38, -2.4]]}]}, "ground_state": {"method": "r²SCAN+U", "program": "dft", "energy_above_hull_meV_per_atom": 46, "magnetic_order": "antiferromagnetic"}, "notes_on_the_results": {"notes": ["Where the gap without exact exchange is narrow or closed, as it is here, HSE06's electronic permittivity can be far off."]}, "run_times": {"this_property": ["HSE06 single point (20 atoms, 36 k-points, spin-polarised): 11 min on 16 vCPUs (Intel Xeon).", "HSE06 DFPT permittivity and Born charges with their ground state (20 atoms, 36 k-points, further k-points of its own for the field's response, spin-polarised): 13 min on 32 vCPUs (Intel Xeon).", "Together these used 10 vCPU-hours."]}}